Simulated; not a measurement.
{"formula": "BaRhIn", "space_group": "P2_1/c", "property": "orbital make-up of the electronic states", "method": {"name": "r²SCAN, with Löwdin's projections of the states", "program": "our DFT code", "known_error": "In our tests on 61 crystals, our DFT code and VASP agreed within 0.05 eV on a centre and 1 point on a share nine times in ten, but another choice of orbitals often changes a share by 10 to 60% of itself, and typically moves a centre by 0.1 eV, or by 0.3 for an early metal's d and 0.7 for a metal's p."}, "notes": ["Our DFT code projects the states on free atoms' orbitals, made orthogonal by Löwdin's method, and our own script averages over energy, so counts and shares are approximate.", "A shell's centre is the mean energy of the middle 80% of its filled states, over all its element's atoms, and its marks are the means around their 10% and 90% points. Its count includes its share of the bonds, so a formally empty shell has one too.", "Energies are from the Fermi level, and states are counted down to −12 eV, or −17 for Ba 5p, In 5s and In 5p. A shell may have gaps between its marks, so its centre is a mean and needn't be a level. Weight in a distant band can pull a mark far out, and the centre too.", "Densities of states are of both spins, and are converged to about 5%, except beside narrow peaks and in dips. Those at the Fermi level are averaged over about 0.1 eV, so beside a steep edge they take in its tail.", "The rest of the states lies in shells that aren't named, such as most elements' outer s, or in no orbital, as between the atoms. Most metals' empty p shells aren't projected on, so their neighbours' counts and shares take in part of that weight.", "The empty d shell of Ba is projected on for the shares, and not for the counts.", "The d shell of Ba is wide enough to take in part of the neighbours' states, so its weight at the Fermi level can be too high.", "These states are calculated without spin–orbit coupling, which would split Ba 5p and In 5p."], "structure": {"cell": {"a": 7.014, "b": 6.859, "c": 9.147, "beta": 126.57}, "sites": [["Ba", "4e", 0.1921, 0.1412, 0.4082], ["Rh", "4e", 0.3626, 0.6056, 0.342], ["In", "4e", 0.3137, 0.6447, 0.6089]], "relaxed_in": "r²SCAN", "starting_structure": "a calculated one from the Alexandria database"}, "values": {"filled_shells": {"Ba 5p": {"electrons_per_atom": 5.9, "centre_eV": -13.73, "lower_mark_eV": -14.0, "upper_mark_eV": -13.6}, "Rh 4d": {"electrons_per_atom": 8.7, "centre_eV": -1.86, "lower_mark_eV": -3.0, "upper_mark_eV": -1.0}, "In 5s": {"electrons_per_atom": 1.5, "centre_eV": -5.51, "lower_mark_eV": -6.4, "upper_mark_eV": -2.5}, "In 5p": {"electrons_per_atom": 2.2, "centre_eV": -1.91, "lower_mark_eV": -5.0, "upper_mark_eV": -0.3}}, "states_at_the_fermi_level_per_eV_per_atom": 0.5, "mean_states_per_eV_per_atom_in_ranges_from_the_fermi_level": {"−1.5 to 0 eV": 0.97, "−0.3 to 0 eV": 0.59, "0 to 0.3 eV": 0.64, "0 to 1.5 eV": 0.59}, "shares_at_the_fermi_level_percent": {"In 5p": 37, "Rh 4d": 30, "Ba 5d": 22, "In 5s": 2, "the rest": 8}, "states_at_the_fermi_level_per_eV_per_atom_of_its_element": {"Ba 5d": 0.33, "Rh 4d": 0.44, "In 5s": 0.037, "In 5p": 0.56}}, "ground_state": {"method": "r²SCAN", "program": "our DFT code", "energy_above_hull_meV_per_atom": 0, "magnetic_order": "none"}, "notes_on_the_results": {"notes": ["Within 1.5 eV of the Fermi level the density of states, per eV and atom and averaged over about 0.1 eV, is highest (2.30) at −1.30 eV. It stays above half of that from −2.78 to −1.12 eV, which reaches beyond those 1.5 eV. Within 1.5 eV of the Fermi level it is lowest (0.26) at −0.60 eV."]}, "run_times": {"this_property": ["Our DFT code, r²SCAN single point with density of states, 2 runs (12 atoms, 5×5×5 k-mesh, 900-point k-mesh for the density of states): 58 to 70 s each on 16 vCPUs (AMD EPYC).", "Of these, the runs added for the analysis of the shells (methods run: r²SCAN) used 15 vCPU-minutes.", "Of these, the runs added for the analysis of the Fermi level (methods run: r²SCAN) used 19 vCPU-minutes.", "A calculation may also rest on runs that weren't added for it."]}}